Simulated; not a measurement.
{"formula": "Tl4CaPu3O12", "space_group": "Im-3m", "property": "magnetic ground state among collinear orders", "method": {"name": "r²SCAN+U (U = 1 eV on Pu)", "program": "dft", "known_error": "Our tests don't give its error for the magnetic order of a compound of Np or Pu, and it can choose the wrong order, or give one to a crystal that really has none."}, "notes": ["The moments are spins alone, and a site's is that within a sphere whose radius is about 0.4 of its atom's shortest bond.", "A label such as O1 counts that element's sites, in the structure's order.", "The values with spin–orbit coupling rest on a further run, with no atom moved and the spins started along c. All the others leave it out. A small change in an actinide's spin doesn't show that the coupling matters little.", "The moments on plutonium are the spins alone, without the orbital moment, which opposes the spin and is usually as large or larger. The real moments on plutonium, and their order, may be quite different, or they may vanish."], "caution": "Some of these results are doubtful; see the notes after them.", "structure": {"cell": {"a": 8.609}, "sites": [["Tl", "8c", 0.25, 0.25, 0.25], ["Ca", "2a", 0, 0, 0], ["Pu", "6b", 0, 0.5, 0.5], ["O", "12d", 0.25, 0, 0.5], ["O", "12e", 0.2772, 0, 0]], "relaxed_in": "r²SCAN+U (U = 1 eV on Pu)", "starting_structure": "a calculated one from the Alexandria database"}, "values": {"magnetic_order": "ferromagnetic", "kind_of_order_is_decided_in_this_method": true, "net_moment_μB_per_formula_unit": 6.0, "magnetisation_T": 0.22, "site_moments_μB": {"Pu": 1.99, "O1": -0.1, "O2": -0.14}, "with_spin_orbit": {"sizes_of_spin_moments_μB": {"Pu": 1.81}, "net_spin_moment_μB_per_formula_unit": 5.64}, "without_it_on_the_same_k_points": {"sizes_of_spin_moments_μB": {"Pu": 1.99}, "net_spin_moment_μB_per_formula_unit": 6.0}, "list_of_orders": [{"order": "parallel spins", "energy_meV_per_magnetic_atom": 0}, {"order": "spins opposed in 1/6 of the Pu–Pu pairs at 4.30 Å and 1/3 at 6.09 Å", "energy_meV_per_magnetic_atom": 2.5}, {"order": "spins opposed in 1/3 of the Pu–Pu pairs at 4.30 Å and half at 6.09 Å", "energy_meV_per_magnetic_atom": 5.2}, {"order": "spins opposed in 1/3 of the Pu–Pu pairs at 4.30 Å and 2/3 at 6.09 Å", "energy_meV_per_magnetic_atom": 5.7}, {"order": "spins opposed in all of the Pu–Pu pairs at 4.30 Å and none at 6.09 Å", "energy_meV_per_magnetic_atom": 16.5}]}, "ground_state": {"method": "r²SCAN+U", "program": "dft", "energy_above_hull_meV_per_atom": 150}, "notes_on_the_results": {"notes": ["By their coarse meshes of k-points, the list's energies can be several meV off.", "The pairs that O bridges at over 140° are Pu–O–Pu at 4.30 Å (180°).", "This is the lowest state found from eight collinear starts. The list's distances and energies, per Pu, are from rougher runs with fewer k-points, on the structure relaxed from parallel spins. With the two compared states relaxed and with the full k-points, the best other state of short period (spins opposed in 1/3 of the pairs at 4.30 Å and half at 6.09 Å) lies 4.5 meV per Pu higher. An order that turns over less often, as with two layers up and two down, or unevenly, as with one spin in four, lies closer to parallel spins, at +2.5 meV per Pu with the full k-points, but isn't counted as the best other state. The list leaves out further states, from +11.5 up.", "An order of the f orbitals shifts atoms by up to 0.03 Å, which is averaged out in the structure that is given. Before that averaging, Pu has 6 O (2 at 1.92, 2 at 2.12 and 2 at 2.18 Å).", "The electrons with a U may settle in several states, and this is the lowest that a search found in this cell. The orbitals with a U have less symmetry than the starting structure, and the atoms were free to follow."]}}